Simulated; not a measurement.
{"formula": "Ca2CoTeO6", "space_group": "P2_1/c", "property": "band gap", "method": {"name": "HSE06, without phonons or spin–orbit coupling, but for the values that name the coupling", "program": "dft", "known_error": "In our tests on 44 magnetic insulators of 3d metals, HSE06 missed the measured gap, mostly an edge of absorption, by 0.7 eV on average, and was usually too wide."}, "notes": ["Whether the gap is direct is judged in the zone of the magnetic cell, which is twice as large as the crystal's primitive cell and folds its bands.", "Excitations within a partly filled d shell can absorb light far below this gap.", "That is with the moments along c, and is only an estimate, since a magnet's band edges may be other states in the two methods.", "The remaining notes are on the crystal's structure and ground state.", "r²SCAN+U can choose the wrong magnetic order, or give one to a crystal that really has none."], "values": {"band_gap_eV": 3.61, "gap_type": "direct", "least_direct_gap_eV": 3.61, "band_gap_with_spin_orbit_eV": 3.61, "sizes_of_the_largest_moments_within_atomic_spheres_μB": {"Co": 2.63}}, "measured": ["Measured: ordered moment 2.37 μB (for Co, 2.2 K, neutron powder diffraction).", "Measured: ordered moment 2.37 μB (for Co, at 2.2 K, by neutron diffraction, on a powder)."], "structure": {"cell": {"a": 5.44, "b": 5.606, "c": 9.429, "beta": 124.88}, "sites": [["Ca", "4e", 0.2357, 0.0523, 0.7494], ["Co", "2a", 0, 0, 0], ["Te", "2d", 0.5, 0, 0.5], ["O", "4e", 0.1664, 0.1911, 0.4538], ["O", "4e", 0.2606, 0.7163, 0.4477], ["O", "4e", 0.3559, 0.0327, 0.2605]], "relaxed_in": "r²SCAN+U (U = 2.3 eV on Co)", "starting_structure": "a calculated one from the Materials Project"}, "ground_state": {"method": "r²SCAN+U", "program": "dft", "energy_above_hull_meV_per_atom": 0, "band_gap_eV": 2.82, "band_gap_with_spin_orbit_eV": 2.82, "magnetic_order": "antiferromagnetic"}, "notes_on_the_results": {"notes": ["Spin–orbit coupling doesn't change the gap in r²SCAN+U on this structure, and so is taken not to change HSE06's."]}, "run_times": {"this_property": ["HSE06 single point (40 atoms, 16 k-points, spin-polarised): 20 min on 32 vCPUs (AMD EPYC)."]}}